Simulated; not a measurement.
{"material": "Si/Si₀.₅₃₁₂₅Ge₀.₄₆₈₇₅ on Si(001)", "family": "junctions of silicon, germanium and tin", "design": {"substrate": "Si", "face": "001", "first": "Si", "second": "Si0.53125Ge0.46875"}, "junction": "Si/Si₀.₅₃₁₂₅Ge₀.₄₆₈₇₅ on Si(001)", "substrate": "Si", "face": "001", "method": "VASP. Each layer is strained to the substrate's lattice and relaxed in r²SCAN+rVV10. Its band edges are HSE06's, plus the shift that spin–orbit coupling gives the valence edge in r²SCAN. A superlattice of the two, relaxed in r²SCAN, lines them up. An alloy's conduction edge is the centre of its lowest unfolded valley. Its valence edge comes from the centre of its cell's three top levels, split again by the standard three-band formula, with its parents' calculated splitting under this strain and the cell's own strength of spin–orbit coupling.", "check_against_measurements": {"summary": "Against 19 measured junctions on (001), the barrier for holes missed by 0.10 eV on average, which passed narrowly. Most were measured by only one laboratory each, 17 have pure silicon as one side, and only three differ in tin, by up to 10%. The four barriers for electrons all join silicon to alloys with at most 35% germanium, so those in germanium-rich or tin alloys are unchecked, as are junctions of germanium with its tin alloys, the (110) face and the gaps.", "properties": {"barrier for holes": {"bar": "met", "least_change_taken_as_resolved": "0.2 eV"}, "barrier for electrons": {"bar": "missed, with only four measured junctions against the six needed, though those were 0.05 eV off on average", "least_change_taken_as_resolved": "0.2 eV"}}}, "limits": "The atoms are at rest and the interfaces abrupt. Each layer is taken as coherent and uniform, whether or not it could be grown so. This method's gaps are mostly too small, by up to about 0.3 eV in cubic III–V compounds, 0.5 in cubic II–VI ones and 0.9 in ZnO, so it can close a narrow gap that is really open. Against the centre of the top levels in cells of 256 atoms, in r²SCAN without spin–orbit coupling, an alloy's valence edge was mostly within 0.04 eV, but up to 0.12 too low in alloys of very unlike anions, whose highest, partly localised level lay up to 0.18 above it. The small cell also mixes the valleys, so the conduction edge can lie 0.3 eV above the cell's lowest level, and is then uncertain by about 0.1.", "definition": "A barrier is the step in energy that a carrier meets in passing from the first layer into the second, as the mean of the superlattice's two interfaces. For electrons it is the second layer's conduction edge less the first's, and for holes the first layer's valence edge less the second's.", "barriers_eV": {"HSE06": {"electrons": 0.165, "holes": -0.448}, "HSE06 with spin–orbit coupling": {"electrons": 0.165, "holes": -0.489}}, "alignment_as_calculated": "of type II, with electrons in the first layer and holes in the second, whose edges lie 0.63 eV apart, though its smaller barrier is near enough to zero for the method's error to change the type", "first_layer": {"material": "Si", "cell": "four atoms", "unstrained_a_by_Vegards_law_A": 5.432, "mean_strain_in_plane_percent": 0.0, "strain_along_growth_axis_percent": 0.0, "mean_tensile_stress_in_plane_GPa": 0.0, "mean_bond_lengths_A": {"Si–Si": 2.352}, "band_gap_eV": {"HSE06": 1.138, "HSE06 with spin–orbit coupling": 1.123}, "HSE06_valleys_above_conduction_edge_eV": {"Δ": [-0.0, -0.0, 0.0], "X": [0.15, 0.15, 0.15], "L": [1.1, 1.1, 1.1, 1.1], "Γ": [2.18]}, "r2SCAN_splitting_of_top_two_valence_bands_eV": 0.0, "structure_before_relaxing": {"cell_A": [[3.841, 0.0, 0.0], [0.0, 3.841, 0.0], [0.0, 0.0, 5.432]], "symbols": ["Si", "Si", "Si", "Si"], "positions_A": [[0.0, 0.0, 0.679], [1.92, 0.0, 2.037], [1.92, 1.92, 3.395], [0.0, 1.92, 4.753]]}, "structure_after_relaxing": {"cell_A": [[3.841, 0.0, 0.0], [0.0, 3.841, 0.0], [0.0, 0.0, 5.432]], "symbols": ["Si", "Si", "Si", "Si"], "positions_A": [[0.0, 0.0, 0.679], [1.92, 0.0, 2.037], [1.92, 1.92, 3.395], [0.0, 1.92, 4.753]]}}, "second_layer": {"material": "Si0.53125Ge0.46875", "cell": "one special quasirandom structure of 32 atoms", "unstrained_a_by_Vegards_law_A": 5.534, "mean_strain_in_plane_percent": -1.84, "strain_along_growth_axis_percent": 1.13, "mean_tensile_stress_in_plane_GPa": -3.0, "mean_bond_lengths_A": {"Ge–Ge": 2.418, "Si–Ge": 2.378, "Si–Si": 2.341}, "band_gap_eV": {"HSE06": 0.856, "HSE06 with spin–orbit coupling": 0.799}, "HSE06_valleys_above_conduction_edge_eV": {"Δ": [0.0, 0.0, 0.25], "X": [0.15, 0.15, 0.34], "L": [0.63, 0.66, 0.66, 0.65], "Γ": [1.91]}, "splitting_of_top_two_valence_bands_from_its_parents_under_this_strain_eV": 0.087, "small_cells_own_highest_level_above_the_valence_edge_eV": 0.004, "structure_before_relaxing": {"cell_A": [[7.682, 0.0, 0.0], [0.0, 7.682, 0.0], [0.0, 0.0, 11.263]], "symbols": ["Ge", "Si", "Si", "Ge", "Ge", "Si", "Ge", "Si", "Ge", "Si", "Si", "Si", "Si", "Si", "Ge", "Ge", "Si", "Ge", "Si", "Si", "Si", "Ge", "Ge", "Ge", "Si", "Ge", "Si", "Ge", "Si", "Ge", "Ge", "Si"], "positions_A": [[0.0, 0.0, 0.704], [1.92, 0.0, 2.112], [1.92, 1.92, 3.52], [0.0, 1.92, 4.928], [0.0, 0.0, 6.336], [1.92, 0.0, 7.743], [1.92, 1.92, 9.151], [0.0, 1.92, 10.559], [0.0, 3.841, 0.704], [1.92, 3.841, 2.112], [1.92, 5.762, 3.52], [0.0, 5.762, 4.928], [0.0, 3.841, 6.336], [1.92, 3.841, 7.743], [1.92, 5.762, 9.151], [0.0, 5.762, 10.559], [3.841, 0.0, 0.704], [5.762, 0.0, 2.112], [5.762, 1.92, 3.52], [3.841, 1.92, 4.928], [3.841, 0.0, 6.336], [5.762, 0.0, 7.743], [5.762, 1.92, 9.151], [3.841, 1.92, 10.559], [3.841, 3.841, 0.704], [5.762, 3.841, 2.112], [5.762, 5.762, 3.52], [3.841, 5.762, 4.928], [3.841, 3.841, 6.336], [5.762, 3.841, 7.743], [5.762, 5.762, 9.151], [3.841, 5.762, 10.559]]}, "structure_after_relaxing": {"cell_A": [[7.682, 0.0, 0.0], [0.0, 7.682, 0.0], [0.0, 0.0, 11.193]], "symbols": ["Ge", "Si", "Si", "Ge", "Ge", "Si", "Ge", "Si", "Ge", "Si", "Si", "Si", "Si", "Si", "Ge", "Ge", "Si", "Ge", "Si", "Si", "Si", "Ge", "Ge", "Ge", "Si", "Ge", "Si", "Ge", "Si", "Ge", "Ge", "Si"], "positions_A": [[0.03, 0.03, 0.72], [1.945, -0.001, 2.129], [1.959, 1.923, 3.477], [0.014, 1.946, 4.864], [0.03, -0.029, 6.275], [1.949, 0.001, 7.67], [1.904, 1.925, 9.06], [0.017, 1.921, 10.491], [0.03, 3.811, 0.72], [1.949, 3.841, 2.124], [1.906, 5.757, 3.478], [0.016, 5.737, 4.865], [0.03, 3.868, 6.274], [1.926, 3.841, 7.649], [1.963, 5.758, 9.059], [0.015, 5.761, 10.49], [3.811, -0.028, 0.722], [5.735, -0.001, 2.13], [5.723, 1.924, 3.528], [3.826, 1.921, 4.897], [3.812, 0.028, 6.275], [5.731, 0.001, 7.671], [5.779, 1.926, 9.118], [3.824, 1.924, 10.543], [3.811, 3.869, 0.721], [5.731, 3.841, 2.124], [5.779, 5.757, 3.529], [3.828, 5.761, 4.898], [3.813, 3.814, 6.275], [5.758, 3.841, 7.647], [5.717, 5.757, 9.118], [3.822, 5.758, 10.54]]}}, "superlattice_before_relaxing": {"cell_A": [[7.682, 0.0, 0.0], [0.0, 7.682, 0.0], [0.0, 0.0, 33.085]], "symbols": ["Si", "Si", "Si", "Si", "Si", "Si", "Si", "Si", "Si", "Si", "Si", "Si", "Si", "Si", "Si", "Si", "Si", "Si", "Si", "Si", "Si", "Si", "Si", "Si", "Si", "Si", "Si", "Si", "Si", "Si", "Si", "Si", "Si", "Si", "Si", "Si", "Si", "Si", "Si", "Si", "Si", "Si", "Si", "Si", "Si", "Si", "Si", "Si", "Ge", "Si", "Si", "Ge", "Ge", "Si", "Ge", "Si", "Ge", "Si", "Si", "Si", "Si", "Si", "Ge", "Ge", "Si", "Ge", "Si", "Si", "Si", "Ge", "Ge", "Ge", "Si", "Ge", "Si", "Ge", "Si", "Ge", "Ge", "Si", "Ge", "Si", "Si", "Ge", "Ge", "Si", "Si", "Si", "Si", "Ge", "Si", "Si", "Si", "Ge", "Si", "Ge"], "positions_A": [[0.0, 0.0, 0.679], [1.92, 0.0, 2.037], [1.92, 1.92, 3.395], [0.0, 1.92, 4.753], [0.0, 0.0, 6.111], [1.92, 0.0, 7.469], [1.92, 1.92, 8.827], [0.0, 1.92, 10.185], [0.0, 0.0, 11.543], [1.92, 0.0, 12.901], [1.92, 1.92, 14.259], [0.0, 1.92, 15.617], [0.0, 3.841, 0.679], [1.92, 3.841, 2.037], [1.92, 5.762, 3.395], [0.0, 5.762, 4.753], [0.0, 3.841, 6.111], [1.92, 3.841, 7.469], [1.92, 5.762, 8.827], [0.0, 5.762, 10.185], [0.0, 3.841, 11.543], [1.92, 3.841, 12.901], [1.92, 5.762, 14.259], [0.0, 5.762, 15.617], [3.841, 0.0, 0.679], [5.762, 0.0, 2.037], [5.762, 1.92, 3.395], [3.841, 1.92, 4.753], [3.841, 0.0, 6.111], [5.762, 0.0, 7.469], [5.762, 1.92, 8.827], [3.841, 1.92, 10.185], [3.841, 0.0, 11.543], [5.762, 0.0, 12.901], [5.762, 1.92, 14.259], [3.841, 1.92, 15.617], [3.841, 3.841, 0.679], [5.762, 3.841, 2.037], [5.762, 5.762, 3.395], [3.841, 5.762, 4.753], [3.841, 3.841, 6.111], [5.762, 3.841, 7.469], [5.762, 5.762, 8.827], [3.841, 5.762, 10.185], [3.841, 3.841, 11.543], [5.762, 3.841, 12.901], [5.762, 5.762, 14.259], [3.841, 5.762, 15.617], [0.03, 0.03, 17.016], [1.945, 7.681, 18.425], [1.959, 1.923, 19.773], [0.014, 1.946, 21.16], [0.03, 7.653, 22.571], [1.949, 0.001, 23.966], [1.904, 1.925, 25.356], [0.017, 1.921, 26.787], [0.03, 3.811, 17.016], [1.949, 3.841, 18.42], [1.906, 5.757, 19.774], [0.016, 5.737, 21.161], [0.03, 3.868, 22.57], [1.926, 3.841, 23.945], [1.963, 5.758, 25.355], [0.015, 5.761, 26.786], [3.811, 7.654, 17.018], [5.735, 7.681, 18.426], [5.723, 1.924, 19.824], [3.826, 1.921, 21.193], [3.812, 0.028, 22.571], [5.731, 0.001, 23.967], [5.779, 1.926, 25.414], [3.824, 1.924, 26.839], [3.811, 3.869, 17.017], [5.731, 3.841, 18.42], [5.779, 5.757, 19.825], [3.828, 5.761, 21.194], [3.813, 3.814, 22.571], [5.758, 3.841, 23.943], [5.717, 5.757, 25.414], [3.822, 5.758, 26.836], [0.03, 0.03, 28.209], [1.945, 7.681, 29.618], [1.959, 1.923, 30.966], [0.014, 1.946, 32.353], [0.03, 3.811, 28.209], [1.949, 3.841, 29.613], [1.906, 5.757, 30.966], [0.016, 5.737, 32.354], [3.811, 7.654, 28.211], [5.735, 7.681, 29.619], [5.723, 1.924, 31.017], [3.826, 1.921, 32.386], [3.811, 3.869, 28.21], [5.731, 3.841, 29.613], [5.779, 5.757, 31.018], [3.828, 5.761, 32.387]]}, "superlattice_after_relaxing": {"cell_A": [[7.682, 0.0, 0.0], [0.0, 7.682, 0.0], [0.0, 0.0, 33.085]], "symbols": ["Si", "Si", "Si", "Si", "Si", "Si", "Si", "Si", "Si", "Si", "Si", "Si", "Si", "Si", "Si", "Si", "Si", "Si", "Si", "Si", "Si", "Si", "Si", "Si", "Si", "Si", "Si", "Si", "Si", "Si", "Si", "Si", "Si", "Si", "Si", "Si", "Si", "Si", "Si", "Si", "Si", "Si", "Si", "Si", "Si", "Si", "Si", "Si", "Ge", "Si", "Si", "Ge", "Ge", "Si", "Ge", "Si", "Ge", "Si", "Si", "Si", "Si", "Si", "Ge", "Ge", "Si", "Ge", "Si", "Si", "Si", "Ge", "Ge", "Ge", "Si", "Ge", "Si", "Ge", "Si", "Ge", "Ge", "Si", "Ge", "Si", "Si", "Ge", "Ge", "Si", "Si", "Si", "Si", "Ge", "Si", "Si", "Si", "Ge", "Si", "Ge"], "positions_A": [[0.006, -0.019, 0.674], [1.917, 0.001, 2.039], [1.917, 1.92, 3.397], [-0.001, 1.921, 4.755], [-0.001, -0.001, 6.112], [1.92, 0.0, 7.47], [1.919, 1.921, 8.83], [-0.002, 1.921, 10.19], [-0.002, -0.0, 11.55], [1.923, -0.0, 12.901], [1.931, 1.919, 14.258], [0.006, 1.92, 15.596], [0.006, 3.862, 0.674], [1.918, 3.841, 2.04], [1.921, 5.762, 3.396], [-0.001, 5.762, 4.752], [-0.001, 3.842, 6.112], [1.92, 3.841, 7.47], [1.92, 5.761, 8.83], [-0.002, 5.761, 10.19], [-0.002, 3.841, 11.551], [1.924, 3.841, 12.903], [1.924, 5.762, 14.259], [0.006, 5.762, 15.608], [3.836, 0.021, 0.687], [5.766, 0.001, 2.028], [5.766, 1.92, 3.39], [3.842, 1.921, 4.749], [3.842, 0.001, 6.11], [5.761, 0.0, 7.47], [5.762, 1.921, 8.828], [3.842, 1.921, 10.186], [3.842, -0.0, 11.544], [5.757, -0.0, 12.911], [5.749, 1.92, 14.274], [3.833, 1.918, 15.645], [3.836, 3.82, 0.686], [5.765, 3.841, 2.029], [5.761, 5.762, 3.39], [3.842, 5.761, 4.753], [3.842, 3.84, 6.111], [5.762, 3.841, 7.47], [5.762, 5.761, 8.828], [3.842, 5.761, 10.186], [3.842, 3.841, 11.544], [5.757, 3.841, 12.912], [5.756, 5.762, 14.274], [3.833, 5.764, 15.635], [0.024, 0.006, 17.003], [1.947, 7.68, 18.407], [1.958, 1.924, 19.757], [0.016, 1.947, 21.151], [0.031, 7.651, 22.562], [1.949, 0.001, 23.961], [1.904, 1.925, 25.354], [0.019, 1.922, 26.79], [0.023, 3.834, 17.002], [1.952, 3.841, 18.398], [1.909, 5.756, 19.758], [0.017, 5.735, 21.149], [0.031, 3.869, 22.561], [1.926, 3.841, 23.939], [1.964, 5.758, 25.353], [0.016, 5.761, 26.789], [3.819, 7.675, 17.003], [5.734, 7.68, 18.422], [5.725, 1.924, 19.817], [3.824, 1.922, 21.181], [3.81, 0.029, 22.563], [5.73, 0.001, 23.962], [5.779, 1.926, 25.414], [3.823, 1.926, 26.843], [3.818, 3.848, 16.992], [5.727, 3.841, 18.412], [5.775, 5.756, 19.817], [3.826, 5.761, 21.186], [3.812, 3.813, 22.563], [5.758, 3.841, 23.937], [5.717, 5.756, 25.414], [3.82, 5.756, 26.841], [0.033, 0.03, 28.214], [1.947, 7.681, 29.629], [1.961, 1.919, 30.985], [0.008, 1.922, 32.367], [0.033, 3.811, 28.217], [1.947, 3.841, 29.631], [1.9, 5.762, 30.985], [0.009, 5.761, 32.379], [3.81, 7.654, 28.216], [5.735, 7.681, 29.621], [5.724, 1.92, 31.02], [3.834, 1.92, 32.397], [3.809, 3.869, 28.222], [5.734, 3.841, 29.622], [5.786, 5.761, 31.02], [3.836, 5.762, 32.387]]}, "run_times": ["r²SCAN+rVV10 relaxation of a strained layer in VASP, 2 runs (4 to 32 atoms): 43 to 1,197 s each on 16 vCPUs (AMD EPYC).", "r²SCAN and HSE06 levels of a strained layer in VASP, 2 runs (4 to 32 atoms): 32 to 1,871 s each on 16 vCPUs (AMD EPYC, Intel Xeon).", "r²SCAN levels of a strained layer, without and with spin–orbit coupling, in VASP, 2 runs (4 to 32 atoms): 29 to 416 s each on 16 vCPUs (AMD EPYC, Intel Xeon).", "r²SCAN relaxation of the superlattice in VASP (96 atoms): 835 s on 60 vCPUs (AMD EPYC)."]}